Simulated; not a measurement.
{"formula": "Li2CuMgF6", "space_group": "P1", "property": "relaxed structure and formation energy", "method": {"name": "r²SCAN", "program": "dft", "known_error": "On oxides and halides in our tests, it missed measured formation enthalpies by 0.07 eV per atom and volumes by 1% on average. Its competing phases and elements may have used any of our builds. Put on one zero, their energies agreed within 0.13 meV per atom in nine of ten, but about one magnetic run in fifty ended in another state."}, "notes": ["A learned potential took the relaxation's first steps, and DFT finished it. No distortion of lower symmetry was looked for, except any that an order of spins or orbitals brings, so the crystal may be unstable against one.", "The hull is built from a list of measured and predicted phases of these elements, in the same method. Most of those were relaxed by a learned potential and then loosely by DFT, which in a few left the potential's cell as it was.", "In our tests the cohesive energies of 22 transition metals missed by 0.4 eV per atom on average, and a compound carries its elements' errors in proportion.", "A label such as Li1 counts that element's sites, in the structure's order.", "The formation energy is relative to bcc Li, fcc Cu, hcp Mg and F₂ molecules.", "Our list of phases has no other structure of this formula, so none was compared.", "r²SCAN can choose the wrong magnetic order, or give one to a crystal that really has none."], "caution": "Some of these results are doubtful; see the notes after them.", "structure": {"cell": {"a": 4.931, "b": 5.063, "c": 5.296, "alpha": 63.79, "beta": 89.76, "gamma": 61.97}, "sites": [["Li", "1a", 0, 0, 0], ["Li", "1a", 0.4949, 0.9857, 0.5051], ["Cu", "1a", 0.7153, 0.5604, 0.1238], ["Mg", "1a", 0.2126, 0.5594, 0.622], ["F", "1a", 0.1367, 0.0201, 0.3415], ["F", "1a", 0.2874, 0.0963, 0.8058], ["F", "1a", 0.456, 0.424, 0.3501], ["F", "1a", 0.608, 0.4399, 0.8535], ["F", "1a", 0.8115, 0.7345, 0.3437], ["F", "1a", 0.9346, 0.7354, 0.8515]], "relaxed_in": "r²SCAN", "before_relaxation": {"source": "a calculated one from the Alexandria database", "space_group": "P1", "cell": {"a": 5.013, "b": 5.164, "c": 5.372, "alpha": 63.95, "beta": 89.71, "gamma": 62.27}, "sites": [["Li", "1a", 0, 0, 0], ["Li", "1a", 0.4975, 0.9819, 0.507], ["Cu", "1a", 0.7175, 0.5568, 0.1251], ["Mg", "1a", 0.2153, 0.5554, 0.6233], ["F", "1a", 0.1403, 0.0096, 0.3458], ["F", "1a", 0.2887, 0.0983, 0.8041], ["F", "1a", 0.4627, 0.4183, 0.3537], ["F", "1a", 0.6081, 0.438, 0.856], ["F", "1a", 0.8161, 0.7282, 0.3447], ["F", "1a", 0.9365, 0.7304, 0.8529]]}}, "values": {"formation_energy_eV_per_atom": -2.943, "energy_above_hull_meV_per_atom": 26, "cohesive_energy_eV_per_atom": 4.35, "band_gap_eV": 1.4, "gap_is_direct": false, "least_direct_gap_eV": 1.42, "density_g_per_cm3": 3.54, "volume_Å3_per_atom": 10.12, "magnetic_order": "ferromagnetic", "kind_of_order_is_decided_in_this_method": false, "net_moment_μB_per_formula_unit": 1.0, "dimensions_of_bonding": 3, "is_polar": true, "nearest_neighbours_Å": {"Li–F": 1.87, "Cu–F": 1.91, "Mg–F": 1.94}, "neighbours": {"Li1 and Li2": "6 F at 1.87 to 2.47 Å [LiF₆ octahedron, uneven bonds, angles 71 to 112°]", "Cu": "6 F (4 at 1.91 to 1.95 and 2 at 2.24 to 2.29 Å) [CuF₆ octahedron, uneven bonds, angles 81 to 100°]", "Mg": "6 F at 1.94 to 2.02 Å [MgF₆ octahedron, angles 82 to 99°]", "F1 and F2": "2 Li at 1.87 to 2.03 Å, 1 Mg at 1.94 to 1.98 Å and 1 Cu at 2.24 to 2.29 Å", "F3, F4, F5 and F6": "2 Li (1 at 1.90 to 1.97 and 1 at 2.23 to 2.47 Å), 1 Cu at 1.91 to 1.95 Å and 1 Mg at 1.98 to 2.02 Å"}, "shortest_distances_of_other_pairs_Å": {"Li–Cu": 2.86, "Li–Mg": 2.88, "Li–Li": 3.57, "Cu–Mg": 3.61}, "lowest_mixture_of_other_formulas": [{"formula": "LiF", "space_group": "Fm-3m", "share_of_atoms": 0.4, "formation_energy_eV_per_atom": -3.171, "structure_is_from": "the Materials Project"}, {"formula": "CuF2", "space_group": "P2_1/c", "share_of_atoms": 0.3, "formation_energy_eV_per_atom": -1.833, "structure_is_from": "the Materials Project"}, {"formula": "MgF2", "space_group": "P4_2/mnm", "share_of_atoms": 0.3, "formation_energy_eV_per_atom": -3.835, "structure_is_from": "the Materials Project"}], "energy_above_that_mixture_meV_per_atom": 26}, "notes_on_the_results": {"notes": ["Another state ties with parallel spins, which are shown by convention.", "The lowest orders that were compared lie within 1 meV per magnetic atom of each other, so in this method the crystal would order only below about 10 K, if at all, unless other pairs of spins couple more strongly.", "Through its 6 F, Li1 shares a face with 1 Mg, edges with 3 Cu, and corners with 6 Li (Li–F–Li 120 to 136°) and 3 Mg. Through its 6 F, Li2 shares a face with 1 Cu, edges with 3 Mg, and corners with 6 Li (Li–F–Li 120 to 136°) and 3 Cu. Through its 6 F, Cu shares a face with 1 Li, edges with 3 Li, and corners with 3 Li and 6 Mg. Through its 6 F, Mg shares a face with 1 Li, edges with 3 Li, and corners with 3 Li and 6 Cu.", "The magnetic order is undecided, since the lowest states are too close to rank with confidence.", "The gap depends on the order: in r²SCAN and on the same k-points, another state, with opposed spins and no net moment, has a gap that is 0.05 eV wider.", "The band gap is indirect, from the zone-boundary point k = (0, 0.5, 0.5) to the zone-boundary point k = (0.5, 0, −0.5). Both edges of the gap belong to the minority spin. The least direct gap within one spin lies at the zone-boundary point k = (0, 0.5, 0.5). Here k is in the reciprocal axes of the conventional cell.", "Without a U, the gap in r²SCAN of a compound with moments on an open d shell can be several times too narrow."]}, "run_times": {"relaxation_and_ground_state": ["The learned potential PET-MAD, first guess at the structure, which DFT may not use (10 atoms): 11 s on 4 vCPUs (AMD EPYC).", "r²SCAN single point, 10 runs: from 8 s (10 atoms, 4×4×4 k-mesh, light settings) to 31 s (10 atoms, 100 k-points, spin-polarised) on 4 vCPUs (Intel Xeon), summing to 2.5 min.", "r²SCAN single point, 3 runs (spin-polarised): from 23 s (10 atoms, 392 k-points) to 33 s (10 atoms, 384 k-points) on 16 vCPUs (Intel Xeon), summing to 88 s.", "r²SCAN relaxation (10 atoms, 100 k-points, spin-polarised, 6 steps): 14 s on 16 vCPUs (Intel Xeon).", "r²SCAN single point with band energies, 2 runs (10 atoms, 384 k-points, spin-polarised): 15 s (bands at 30 k-points) and 47 s (bands at 314 k-points) on 16 vCPUs.", "Together these used 55 vCPU-minutes."]}}